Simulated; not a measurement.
{"what": "The least recoil energy that knocks Hf off a surface, as in sputtering and in the ion step of plasma atomic layer etching", "surface": "bare amorphous HfO₂, then modified (O replaced by 2 F: 1 in the cell, or 0.8 per nm²)", "kick": "It's given to the Hf atom, along the outward normal.", "series": "Other records change the material, its ending, the modifier, its coverage, the kicked atoms or the angle.", "method": "Born–Oppenheimer molecular dynamics in plane-wave PAW DFT, with r²SCAN in VASP, a cutoff of 400 eV and no dipole correction. It has Γ alone, Gaussian smearing of 0.08 eV, whose free energy it follows, and the PAW files F, H, Hf_pv and O.", "search": "The kicked atoms are given one common velocity, and the rest start still, at 0 K. Velocity Verlet moves them on VASP's forces, with no thermostat and a time step that keeps each move under about 0.1 Å. As bonds stretch, the electrons are solved again from spin-polarised starts, and a lower state is taken. A trial near the threshold then goes back to about where that state became the lower. The energy that it still gains is added to the outward motion of the kicked atoms and their ligands. A trial ends once the leading atom has turned back, or has come clear, with whatever it carries, by 2.5 Å more than the covalent radii's sum and at least 4 Å, or by 0.8 Å less once it's over the whole slab and pulled by under 0.2 eV/Å. One that does neither in 1.6 ps or 700 steps, or that nears the slab's next image, counts as not leaving. One that is clear counts as leaving if it has energy to spare. That is its kinetic energy along the normal, less the binding that remains and the numerical drift of the total energy, of which a hot molecule, or one with atoms that weren't kicked, is charged only its rise's share. The binding comes from the slab and the fragment calculated apart, each neutral and as it stands. Kicks are tried until one that takes it off and one that doesn't lie within 6%. That assumes that a stronger kick never does less, which can fail where the atom runs into others or can take them with it. Where that seemed likely, a weaker kick was tried too.", "limits": "This is one site and one direction, and counts only the first flight. What leaves is taken to be neutral, and the electrons stay in their lowest state that was found. Their total spin is free to change, which a real flight may be too quick for, and would then cost more. There are no vibrations, which would spread the threshold, and no spin–orbit coupling, which would lower it for a heavy open-shell atom. It isn't the ion energy at which sputtering begins, since an ion passes on only part of its energy, and that has to be turned outwards.", "check_against_measurements": "Three thresholds in r²SCAN were checked against electron-beam damage. A threshold's largest part is the energy to free an atom, which was checked by 24 elements' cohesive energies, without zero-point or spin–orbit terms. In r²SCAN those are a mean of 0.36 eV (6%) off, and the differences between elements 0.51 eV (25%), of which 94% have the right sign. The three thresholds meet the marks that were set beforehand, and those differences miss theirs, of 20%. Neither check has a surface of this sort, so it's unchecked.", "slab": "Hf₂₈F₂H₆O₅₈, over 119 Å². The slab was cut from a glass that the learned potential PET-MAD-S 1.6 quenched from the melt, and that r²SCAN+rVV10 relaxed to zero stress. Its lower part is held, and carries three split water molecules. That potential placed the water, and annealed the slab, and r²SCAN+rVV10 then chose among several forms. Of the surface before its modification: This is one patch of 1.2 nm² of one glass, whose sites differ from each other and from other patches'. The modified layer is the lowest, in r²SCAN+rVV10 in our DFT code, of those that learned potentials proposed after 5,332 trial structures. A plasma leaves a layer that is less ordered, and often thicker. Its lattice is r²SCAN+rVV10's, from our DFT code. Its free atoms were relaxed in r²SCAN in VASP, to a largest force of 0.03 eV/Å.", "threshold_in_r²SCAN": {"eV": 19.1, "between_eV": [18.74, 19.77], "found": "where the spare energy vanishes, by interpolation", "the_Hf_leaves_just_above_it_as": "HfFO₂"}, "the_kicked_atoms": {"about": "In r²SCAN, before the kick. Bonds are judged by distance, up to 1.25 times the covalent radii's sum, but none is counted between a compound's cations, and only one for an H on a non-metal. Bader's charges scatter by about 0.1 e between like atoms.", "kicked_mass_Da": 178.5, "depth_of_the_Hf_under_the_highest_atom_Å": 1.08, "bonds_to_the_rest_Å": {"Hf–O": [1.97, 1.99, 2.03, 2.08, 2.5], "Hf–F": [2.14]}, "in_the_way": "Going straight, a kicked Hf would pass 1.75 Å from O 79. They're 1.99 Å apart at rest, and their covalent radii sum to 2.41. That atom is carried off too.", "Bader_charges_e": {"the_kicked_Hf": 2.6, "mean_of_the_atoms_that_hold_it": {"F": -0.76, "O": -1.27}}, "the_slab's_gap_on_these_k_points_eV": 4.4}, "frozen_removal_energy": {"about": "The energy to take the kicked atoms far away with every atom frozen, theirs and the slab's, as single points on the r²SCAN structure. The slab and the free atoms are each neutral, and each the lowest that a few starting spins led to. The other methods start from r²SCAN's electronic states, and only rVV10 has long-range dispersion. Nothing relaxes, so it's more than a desorption energy.", "eV": {"r²SCAN": 24.62, "r²SCAN+rVV10": 24.89, "PBEsol": 24.88, "RPBE": 22.48, "HSE06": 24.52}, "the_methods": "agree that it costs energy", "spread_eV": 2.42, "spread_%_of_r²SCAN's": 9.8, "moments_in_r²SCAN_μB": {"free Hf": 2, "the slab that is left": 4.0}}, "trials_in_r²SCAN": [{"kick_eV": 18.74, "outcome": "HfFO₂ comes clear, but would fall back", "after_fs": 310, "steps_calculated": 132, "highest_rise_Å": 5.84, "spare_eV": -0.28, "gained_by_changes_of_spin_state_eV": 0.02, "drift_of_the_total_energy_%_of_the_kick": 3.0}, {"kick_eV": 19.77, "outcome": "HfFO₂ leaves", "after_fs": 255, "steps_calculated": 114, "highest_rise_Å": 5.6, "kinetic_energy_along_the_normal_eV": 1.81, "binding_that_remains_eV": 0.97, "spare_eV": 0.58, "drift_of_the_total_energy_%_of_the_kick": 2.3}, {"kick_eV": 20.86, "outcome": "HfFO₂ leaves", "after_fs": 234, "steps_calculated": 109, "highest_rise_Å": 5.74, "kinetic_energy_along_the_normal_eV": 3.05, "binding_that_remains_eV": 1.14, "spare_eV": 1.62, "gained_by_changes_of_spin_state_eV": 0.01, "drift_of_the_total_energy_%_of_the_kick": 2.3}, {"kick_eV": 34.77, "outcome": "HfFO₂ leaves", "after_fs": 109, "steps_calculated": 70, "highest_rise_Å": 4.86, "kinetic_energy_along_the_normal_eV": 17.61, "binding_that_remains_eV": 1.03, "spare_eV": 16.24, "gained_by_changes_of_spin_state_eV": 0.02, "drift_of_the_total_energy_%_of_the_kick": 1.3}], "the_slowest_flight_that_left": {"about": "In r²SCAN, after the kick of 19.77 eV. The rise, the kinetic energy and the pull are along the normal, for the centre of mass of the kicked atoms with any ligands that hung on them, less any that have broken away. Their moment is that within the PAW spheres, which hold only part of it.", "columns": ["fs", "rise_Å", "kinetic_energy_eV", "the_cell's_potential_energy_eV", "pull_back_eV_per_Å", "moment_μB"], "rows": [[12.97, 0.59, 17.34, 2.11, 6.1, 0.0], [23.71, 1.03, 14.62, 4.16, 6.05, 0.0], [37.94, 1.56, 11.57, 6.19, 4.9, 0.0], [51.05, 2.01, 10.14, 6.74, 1.01, 0.0], [67.38, 2.55, 9.31, 8.69, 5.45, 0.0], [84.94, 3.04, 5.05, 11.15, 9.48, 0.0], [109.08, 3.51, 2.95, 11.22, 1.15, 0.0], [139.98, 4.0, 2.18, 13.18, -2.65, 0.0], [170.22, 4.5, 2.35, 13.25, 2.74, 0.0], [207.82, 5.03, 1.26, 14.48, 1.19, 0.0], [246.99, 5.51, 1.26, 14.9, 0.97, 0.0]], "hardest_pull_eV_per_Å": 9.99, "at_a_rise_of_Å": 2.89, "as_HfFO₂_comes_clear": {"angle_from_the_normal_deg": 25, "kinetic_energy_of_its_sideways_motion_eV": 0.41, "kinetic_energy_of_its_rotation_and_vibration_eV": 1.73, "kinetic_energy_of_the_slab_eV": 1.44, "largest_move_of_an_atom_of_the_slab_Å": 0.74}}, "least_energy_of_a_particle_that_could_give_the_kick": {"about": "By the kinematics of one elastic head-on collision, from the r²SCAN threshold. They hold only for one direct hit from behind the atom, as by an electron that has crossed a thin foil, and aren't thresholds for a plasma's ions.", "an_ion_eV": {"He": 222.0, "Ne": 52.3, "Ar": 31.9, "Kr": 21.9, "Xe": 19.5}, "an_electron_keV": 848.0}, "tests_of_the_method": {"The frozen removal energy in r²SCAN on a shifted 2×2 mesh": {"eV": 24.61, "difference_eV": -0.01, "difference_%": 0.0}}, "structure": {"about": "In Å, with atoms counted from 0.", "cell": [[11.045, 0.0, 0.0], [-0.301, 10.819, 0.0], [0.0, 0.0, 25.2]], "symbols": ["O", "O", "O", "Hf", "Hf", "O", "O", "O", "Hf", "O", "Hf", "Hf", "O", "O", "O", "O", "O", "Hf", "O", "Hf", "Hf", "O", "O", "O", "O", "O", "O", "Hf", "O", "O", "Hf", "O", "Hf", "Hf", "O", "Hf", "O", "O", "O", "Hf", "O", "H", "H", "O", "H", "H", "O", "H", "H", "O", "Hf", "O", "O", "O", "O", "O", "Hf", "Hf", "O", "O", "Hf", "O", "O", "Hf", "O", "O", "O", "O", "Hf", "O", "Hf", "O", "Hf", "O", "O", "O", "O", "Hf", "Hf", "O", "Hf", "Hf", "O", "O", "O", "O", "Hf", "O", "O", "O", "Hf", "O", "F", "F"], "positions": [[4.261, 1.958, 4.916], [9.528, 8.735, 4.066], [10.165, 4.413, 4.75], [1.026, 4.792, 4.981], [-0.088, 9.996, 4.558], [4.146, 7.474, 2.655], [6.901, 8.256, 4.61], [1.971, 3.436, 3.627], [3.057, 7.979, 4.209], [5.046, 4.194, 6.951], [2.333, 1.742, 4.914], [5.618, 2.347, 6.356], [9.872, 0.572, 5.287], [7.57, 2.533, 5.751], [1.544, 9.102, 3.87], [0.983, 5.385, 6.872], [2.018, 6.307, 4.3], [8.725, 8.243, 5.782], [9.403, 6.454, 6.39], [8.717, 4.309, 6.109], [5.617, 9.168, 6.042], [10.53, 9.066, 6.431], [4.279, 2.08, 8.061], [5.564, 0.263, 6.567], [1.72, 0.124, 5.932], [3.958, 7.954, 6.117], [6.887, 7.56, 6.973], [8.797, 1.012, 6.78], [7.66, 9.826, 6.836], [9.74, 2.813, 7.216], [-0.152, 6.857, 7.828], [7.726, 4.499, 7.956], [0.732, 10.249, 7.7], [0.517, 3.438, 7.92], [1.548, 3.061, 6.13], [6.206, 5.764, 7.69], [1.466, 8.172, 7.661], [6.846, 1.814, 8.203], [5.192, 9.052, 8.168], [3.387, 7.977, 8.179], [6.962, 5.309, 5.578], [6.879, 6.044, 4.958], [6.892, 8.544, 3.691], [1.034, 0.885, 3.479], [0.503, 1.544, 3.021], [2.618, 3.776, 3.006], [4.565, 9.685, 4.312], [4.377, 10.627, 4.22], [3.936, 6.808, 2.0], [4.176, 6.141, 8.31], [4.02, 3.956, 8.749], [9.419, 8.09, 8.834], [9.934, 0.194, 8.286], [10.332, 5.052, 8.616], [5.774, 4.427, 9.621], [2.798, 10.189, 8.557], [5.146, 0.289, 8.637], [7.392, 8.712, 8.741], [0.976, 1.489, 8.365], [3.836, 2.831, 10.58], [7.474, 3.132, 9.612], [-0.055, 3.127, 10.183], [0.47, 6.848, 9.941], [5.079, 4.268, 11.736], [6.789, 6.885, 9.403], [0.47, 9.939, 9.714], [4.462, 0.189, 10.523], [6.684, 10.437, 9.565], [10.747, 1.05, 10.013], [8.407, 4.717, 10.685], [10.398, 5.157, 10.602], [8.744, 1.657, 10.392], [2.272, 10.096, 10.747], [2.051, 4.053, 9.128], [6.317, 2.557, 11.191], [7.924, 8.66, 10.939], [3.063, 8.131, 10.246], [10.289, 8.552, 10.793], [7.591, 6.542, 11.191], [4.512, 2.951, 13.097], [7.672, 10.757, 11.248], [5.001, 1.271, 12.15], [1.556, 1.244, 11.092], [9.693, 10.443, 11.4], [6.625, 0.249, 12.611], [0.964, 4.939, 11.804], [1.941, 3.278, 10.995], [9.585, 6.788, 11.653], [3.426, 5.239, 11.153], [1.042, 8.654, 11.789], [2.106, 6.791, 11.463], [6.256, 5.769, 12.322], [2.764, 7.024, 13.227], [3.379, -0.034, 12.654]], "held_atoms": [0, 1, 2, 3, 4, 5, 6, 7, 8, 9, 10, 11, 12, 13, 14, 15, 16, 17, 18, 19, 20, 21, 22, 23, 24, 25, 26, 27, 28, 29, 30, 31, 32, 33, 34, 35, 36, 37, 38, 39, 40, 41, 42, 43, 44, 45, 46, 47, 48], "kicked_atoms": [81], "direction_of_the_kick": [0, 0, 1], "moves_of_over_0.2_Å_by_the_end_of_the_trial_at_19.77_eV": {"O 49": [0.03, -0.11, 0.17], "O 52": [0.18, 0.07, -0.13], "O 54": [0.03, -0.36, 0.29], "O 59": [0.05, -0.25, 0.32], "Hf 63": [0.21, -0.7, 0.1], "O 66": [-0.02, -0.39, 0.09], "O 71": [0.1, 0.1, -0.18], "O 74": [0.32, -0.46, 0.21], "O 75": [-0.51, -0.13, 0.05], "O 76": [-0.04, -0.26, -0.04], "Hf 78": [-0.26, -0.08, 0.17], "O 79": [0.24, -1.61, 3.16], "Hf 80": [-0.24, 0.39, -0.19], "Hf 81": [0.9, 0.15, 5.6], "O 83": [-0.29, 0.05, -0.21], "O 84": [0.68, 0.22, 5.49], "O 87": [-0.22, 0.04, 0.03], "O 88": [0.02, -0.31, 0.22], "Hf 90": [0.12, -0.27, 0.13], "O 91": [-0.13, -0.41, 0.03], "F 93": [2.49, 2.53, 6.76]}}, "run_times": ["r²SCAN relaxation in VASP (94 atoms): 782 s on 16 vCPUs (Intel Xeon).", "single point in VASP (r²SCAN), 8 runs (90 to 94 atoms): 127 to 3,447 s each on 16 vCPUs (AMD EPYC, Intel Xeon).", "single points of a free atom or molecule in VASP, in several spin states (r²SCAN), 5 runs (1 to 4 atoms): 212 to 712 s each on 16 vCPUs (AMD EPYC, Intel Xeon).", "a leg of a r²SCAN trajectory in VASP, 16 runs (94 atoms): 1,399 to 5,286 s each on 16 vCPUs (AMD EPYC, Intel Xeon).", "single points in VASP (r²SCAN, r²SCAN+rVV10, PBEsol, RPBE), 2 runs (93 to 94 atoms): 801 to 938 s each on 16 vCPUs (AMD EPYC).", "single points of a free atom or molecule in VASP, in several spin states (r²SCAN, r²SCAN+rVV10, PBEsol, RPBE) (1 atoms): 642 s on 16 vCPUs (AMD EPYC).", "r²SCAN single point in VASP, with Bader's charges by critic2 (94 atoms): 159 s on 16 vCPUs (Intel Xeon).", "single points in VASP (r²SCAN, HSE06), 2 runs (93 to 94 atoms): 714 to 2,532 s each on 16 vCPUs (AMD EPYC).", "single points of a free atom or molecule in VASP, in several spin states (r²SCAN, HSE06) (1 atoms): 798 s on 16 vCPUs (Intel Xeon)."]}